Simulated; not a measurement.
{"film": "amorphous Ta₃N₅", "guest": "Ti", "method": "Plane-wave PAW DFT in our DFT code, at Γ, in fixed periodic cells with one added atom of the guest. Many starts were proposed by a learned potential, and r²SCAN found every structure here, with a cutoff of 330 eV, coarse grids and a held total spin. Energies are single points at those structures, with a free spin and the program's search for lower electronic states, in r²SCAN, r²SCAN+rVV10 and PBEsol at 570 eV, and in HSE06 and DD-PBE0 at 510 eV. (The cutoffs are smooth, and the program's warnings quote their upper ends, 10% higher.) Another method may prefer another site, spin or path than r²SCAN's. DD-PBE0 is PBE0 with 1/ε∞ of exact exchange, here 0.11. A full shell with a wide gap was tested for a magnetic state only in r²SCAN. There is no spin–orbit coupling, and no thermal or zero-point term. A cell's highest filled and lowest empty Kohn–Sham levels are given where they lie at the guest, shifted for its images, which can put them outside the gap.", "cells": "The film is modelled by 5 periodic cells, with no surface, which were chosen from 8 for a low energy and a wide gap. They were quenched from the melt, with springs to keep hot anions from pairing: 3 by the learned potential NEP89, under 1 GPa, at a median of about 40 K/ps and 2 by the learned potential PET-MAD-S 1.6 at a median of about 300 K/ps. The learned potential PET-MAD-S 1.6 then annealed each briefly and kept whichever of 230 or more local disturbances lowered it, and r²SCAN+rVV10 relaxed it to zero stress. This record uses 2 of them.", "check_against_measurements": "We found no measured energy of solution or charge level to check these against. Ten ions' bonds in silica, two silicate glasses and As₂Se₃ were a mean of 3.7% from those in X-ray absorption, and mostly too long, which missed our mark of 3%. The measured ions have compensating charges nearby, which these lack, and six are in a glass of another composition.", "known_errors": "Cells scatter by a median 0.14 eV, and in 10 trials another seed's first search moved the stablest energy by a mean of 0.15 eV (each about 6% of a typical one), and at worst by 0.65 eV. In cells four times as large, 9 energies at charge +1 moved by a mean of 0.02 eV (about 1%), 16 at +2 by 0.10 eV (2%), and 10 at higher charges by 0.25 eV (5%), and at worst by 0.53 eV. About a tenth of charged sites have a potential that is centred away from the guest, and can be further off. VASP's r²SCAN, at the same structures, differed from 21 energies of solution by a mean of 0.04 eV (1.5%). A search twice as hard found a site over 0.1 eV lower for 16 of 81 charges, and ended that much higher for 3. Real films have rarer and deeper sites, and other defects, than a few small cells do, and their density may differ.", "film_alone": {"atoms_in_a_cell": {"N": 70, "Ta": 42}, "density_g_per_cm3": 10.28, "r²SCAN_permittivity_at_Γ_as_a_median_of_three_cells": {"static": 42.15, "optical": 8.98}, "gap_at_Γ_eV": {"r²SCAN": 1.71, "r²SCAN+rVV10": 1.7, "PBEsol": 1.41, "HSE06": 2.33, "DD-PBE0": 2.14}}, "definitions": "An energy of solution is that of moving one atom from its own crystal (hcp Ti, relaxed in each semilocal method on a dense mesh), or from the vacuum, to the lowest site found in a cell. Any electrons go to or from the middle of that method's gap. A real contact sets another Fermi level, and each eV higher adds the charge × 1 eV, so a negative energy needn't mean that the metal dissolves. A charge is the whole cell's, and needn't be the guest's oxidation state. Its images are corrected by Kumagai and Oba's scheme. Charges from 0 to +4 were tried. A learned potential relaxed over 100 starts in a cell, in its voids and its bonds, and at each charge r²SCAN relaxed the lowest few and some others. The guest replaces no atom, so a slow reaction with the film could end lower. A charge has values only if r²SCAN leaves no loose electron, hole or spin in the film in at least half of the cells, though the film's own bonds may take up or give a pair of electrons. A level under 0 or over the gap lies in a band. Two of the film's atoms count as bonded up to 0.33 Å over their covalent radii's sum, unless both are Si, Ge, B or P and they share two or more N, O or C neighbours. A bond is listed as broken or made only if their distance also changes by over 0.5 Å, and a metal's contacts with metals, Si or Ge aren't listed.", "references'_moments_μB": {"the_free_atom": {"r²SCAN": 4.0, "r²SCAN+rVV10": 4.0, "PBEsol": 4.0, "HSE06": 2.0, "DD-PBE0": 4.0}}, "methods_agree_on": {"the_sign_from_its_crystal": true, "the_sign_from_the_free_atom": true}, "doubts": ["Some of these results are doubtful; see the notes after them."], "notes_on_the_results": {"doubts": ["At charge +1 in cell 2, in r²SCAN, r²SCAN+rVV10, PBEsol, HSE06 and DD-PBE0, an electron lies in the film, away from the guest.", "At charge +1 in cell 2, the program questions the state or energy in HSE06 and DD-PBE0 (gap_may_close).", "At charge +1 in cell 2, the program questions the state or energy in DD-PBE0 (unconfirmed_state).", "At charge +1 in cell 2, the film ends 1.20 eV lower in r²SCAN once the guest is taken out again, and that gain isn't counted.", "At charge +3 in cell 2, in r²SCAN, r²SCAN+rVV10, PBEsol, HSE06 and DD-PBE0, an electron lies in the film, away from the guest.", "At charge +3 in cell 2, the program questions the state or energy in HSE06 and DD-PBE0 (gap_may_close).", "At charge +3 in cell 2, the film ends 1.20 eV lower in r²SCAN once the guest is taken out again, and that gain isn't counted.", "At charge +4 in cell 2, the film ends 1.20 eV lower in r²SCAN once the guest is taken out again, and that gain isn't counted."]}, "run_times": ["the guest's starting places, by geometry alone, 2 runs: 6 s each on 4 vCPUs (AMD EPYC 9755).", "relaxations with a learned potential, and not DFT, 20 runs (113 atoms): 8 to 34 s each on one shared H100.", "relaxations at each charge, in r²SCAN at the searches' cutoff, in our DFT code, 2 runs (113 atoms): 87 to 169 s each on one H100.", "single points in r²SCAN, then r²SCAN+rVV10, then PBEsol, with the search for lower states, in our DFT code, 8 runs (112 to 113 atoms): 168 to 733 s each on 8 vCPUs (AMD EPYC, AMD EPYC 9755).", "single points in HSE06, then DD-PBE0, with the search for lower states, in our DFT code, 2 runs (112 atoms): 21 to 22 s each on one H200.", "relaxations of the film with the guest taken out, in r²SCAN at the searches' cutoff, in our DFT code, 2 runs (112 atoms): 360 s each on 4 vCPUs (AMD EPYC 9755).", "single points in HSE06, then DD-PBE0, with the search for lower states, in our DFT code, 6 runs (113 atoms): 22 to 60 s each on one H100.", "relaxations at each charge, in r²SCAN at the searches' cutoff, in our DFT code (113 atoms): 645 s on 4 vCPUs (AMD EPYC 9755).", "single points in r²SCAN, with the search for lower states, in our DFT code (112 atoms): 440 s on 8 vCPUs (AMD EPYC 9755).", "the free atom in r²SCAN, in our DFT code (1 atoms): 245 s on 8 vCPUs (AMD EPYC).", "the free atom in r²SCAN+rVV10, in our DFT code (1 atoms): 95 s on 8 vCPUs (AMD EPYC).", "the free atom in PBEsol, in our DFT code (1 atoms): 60 s on 8 vCPUs (AMD EPYC).", "the free atom in HSE06, in our DFT code (1 atoms): 80 s on 8 vCPUs (AMD EPYC).", "the free atom in DD-PBE0, in our DFT code (1 atoms): 2,109 s on 8 vCPUs (Intel Xeon Platinum 8375C).", "the guest's own crystal, relaxed in r²SCAN, in our DFT code (2 atoms): 14 s on 8 vCPUs (AMD EPYC).", "the guest's own crystal, relaxed in r²SCAN+rVV10, in our DFT code (2 atoms): 18 s on 8 vCPUs (AMD EPYC).", "the guest's own crystal, relaxed in PBEsol, in our DFT code (2 atoms): 10 s on 8 vCPUs (AMD EPYC)."]}